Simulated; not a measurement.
{"formula": "GdMoO4F", "space_group": "P2_1/c", "property": "magnetic ordering temperature, exchange couplings and magnons", "method": {"name": "r²SCAN fit to collinear orders' energies, with a classical Monte Carlo", "program": "The DFT code and UppASD 6.0.2", "known_error": "Our tests had too few crystals with such spins to give its error."}, "notes": ["These values belong to the calculated collinear order, which may well not be the real one, and another order would have others.", "The couplings are from the energies of collinear orders, with the relaxed crystal held. 14 runs were made, in cells of up to 56 atoms. The k-meshes have 12 to 24 points.", "The model leaves out anisotropy, which can hold a collinear order against a small gain.", "The Curie–Weiss temperature is much rougher than an ordering temperature, and can have the wrong sign where couplings compete.", "A coupling's neighbours are the number of such pairs that an atom of its first site has, on average.", "With the same couplings, quantum spins S would have mean-field and Curie–Weiss temperatures (S + 1)/S times as large as these classical ones.", "The model leaves out the spins' dipolar energy, which matters where they order at a few kelvin.", "The remaining notes are on the crystal's structure and ground state.", "In a wide-gap oxide of Ti, V, Nb, Ta, Mo or W, the gap in r²SCAN is typically 0 to 15% below the measured edge of absorption, by our tests.", "r²SCAN can choose the wrong magnetic order, or give one to a crystal that really has none."], "caution": "Some of these results are doubtful; see the notes after them.", "values": {"neel_temperature_K": null, "mean_field_temperature_K": null, "curie_weiss_temperature_K": -0.62, "model_keeps_the_order": false, "magnon_bandwidth_meV": null, "mean_spins_with_what_they_induce_μB": {"Gd": 7.0}, "chief_couplings": [{"pair": "Gd–Gd", "distance_Å": 3.77, "neighbours": 1, "spins": "opposed", "J_meV": 0.06}, {"pair": "Gd–Gd", "distance_Å": 3.94, "neighbours": 1, "spins": "opposed", "J_meV": -0.14}, {"pair": "Gd–Gd", "distance_Å": 3.94, "neighbours": 1, "spins": "opposed", "J_meV": -0.06}, {"pair": "Gd–Gd", "distance_Å": 6.35, "neighbours": 2, "spins": "opposed", "J_meV": -0.01}, {"pair": "Gd–Gd", "distance_Å": 6.48, "neighbours": 1, "spins": "opposed", "J_meV": -0.01}]}, "structure": {"cell": {"a": 5.257, "b": 12.41, "c": 6.74, "beta": 112.95}, "sites": [["Gd", "4e", 0.1385, 0.0527, 0.2993], ["Mo", "4e", 0.4223, 0.1428, 0.8701], ["O", "4e", 0.1953, 0.0661, 0.9606], ["O", "4e", 0.2665, 0.6535, 0.4106], ["O", "4e", 0.308, 0.2257, 0.2927], ["O", "4e", 0.4939, 0.0695, 0.6658], ["F", "4e", 0.0459, 0.5991, 0.9616]], "relaxed_in": "r²SCAN", "starting_structure": "a calculated one from the Materials Project"}, "ground_state": {"method": "r²SCAN", "program": "dft", "energy_above_hull_meV_per_atom": 0, "magnetic_order": "antiferromagnetic", "kind_of_order_is_decided_in_this_method": false}, "notes_on_the_results": {"notes": ["They are fitted to E = −Σ J e·e over pairs of unit vectors, so a positive J favours parallel spins. There are 7 couplings, out to 6.5 Å, which take in those of longer bonds. Of the couplings, 2 are too small to tell from none, and taken as none. The fit misses the energies by 0.00 meV per spin, where those energies span 0.24 meV per spin.", "All of one atom's couplings add up to: Gd +0.16 meV. In such a sum each counts as positive where it favours this order. In the model, parallel spins lie 0.16 meV per spin above this order, with the structure held.", "Cooled in UppASD, the model ends in a spiral or canted state, 0.04 meV per spin below this order. That gain is 34.8% of the cooled state's energy. In that state the Gd–Gd pairs at 3.77 Å that are opposed in this order have a mean cosine of +0.98, and the Gd–Gd pairs at 6.48 Å that are opposed in this order have a mean cosine of +0.91.", "In a classical Monte Carlo (UppASD) the cooled state orders at 0.26 K, against 0.95 K in mean field. Since that state isn't the collinear order that was calculated, neither of its temperatures is given as a value. In one direction its order has next to no stiffness, since its layers or chains are hardly coupled or since couplings cancel, and a lone layer or chain of such spins never quite orders. So the Monte Carlo's figure is only an estimate: the temperature at which the order spreads across the finite sample that was simulated, or across one of its layers. Whether and where the real crystal orders would depend on its anisotropy and on quantum fluctuations, which are left out.", "The remaining notes are on the crystal's structure and ground state.", "The magnetic order is undecided, since the lowest states are too close to rank with confidence."]}, "run_times": {"this_property": ["r²SCAN single point, 14 runs (spin-polarised): from 14 s (28 atoms, 24 k-points) to 36 s (56 atoms, 12 k-points) on 16 vCPUs (AMD EPYC), summing to 6.2 min.", "UppASD, classical Heisenberg Monte Carlo temperature scan with the model's ground state (4 spins and 12 couplings per cell, supercells of some thousands of spins): 44 s on 16 vCPUs (Intel Xeon).", "Together these used 1.9 vCPU-hours."]}}